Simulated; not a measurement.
{"molecule": "IrCl2", "what": "How iridium dichloride ionises, takes up an electron and breaks into ions, in the gas", "formula": "Cl2Ir", "about": "Each species is calculated as one molecule in vacuum, in its lowest form found. Molecules are chosen to fill series, and some have never been made.", "series": ["The ions of MCl2, in the gas", "The ions of IrClX, in the gas", "The ions of IrX2, in the gas", "The ions of IrOₙCl2, in the gas", "The ions of IrHₙCl2, in the gas", "The ions of IrH₂₋ₙClₙ, in the gas", "The ions of IrMe₂₋ₙClₙ, in the gas", "The ions of IrFₙCl2, in the gas", "The ions of IrF₂₋ₙClₙ, in the gas", "The ions of IrClₙ, in the gas", "The ions of IrCl2Brₙ, in the gas", "The ions of IrCl₂₋ₙBrₙ, in the gas", "The ions of IrCl₂₋ₙ(NH2)ₙ, in the gas", "The ions of IrCl₂₋ₙ(OH)ₙ, in the gas", "Ions by the loss of Cl from MCl2, in the gas", "Ions by the loss of Cl from IrClX, in the gas", "Ions by the loss of X from IrClX, in the gas", "Ions by the loss of X from IrX2, in the gas", "Ions by the loss of Cl from IrOₙCl2, in the gas", "Ions by the loss of Cl from IrHₙCl2, in the gas", "Ions by the loss of Cl from IrFₙCl2, in the gas", "Ions by the loss of Cl from IrClₙ, in the gas", "Ions by the loss of Cl from IrCl2Brₙ, in the gas"], "method": {"program": "PySCF 2.15.1, with density fitting. Our own code converges most of its orbitals, by direct minimisation, moves the atoms, and does some of its sums in a faster order.", "structures": "Relaxed in ωB97X-D3(BJ) and def2-TZVP (def2-SVP on C and H past 12 atoms), with core potentials beyond Kr, and with diffuse s and p functions for an anion. Differences of its forces gave the harmonic vibrations. Hirshfeld's charges and spins rest on spherical, spin-restricted Hartree–Fock atoms in their ground configurations, with fractional fillings.", "search": "A neutral's shapes, conformers and spins were searched with the learned potential OrbMol-v2, and then with DFT. Each ion was relaxed in its likely spins, first in def2-SVP, from the neutral's structure, from forms that the potential proposed and, with up to 8 atoms, from stretched and bent ones. It's the lowest form that any start reached, even if its bonds changed. Other isomers weren't searched for, and may lie lower.", "energies": "Differences of single points on those structures, with all electrons and scalar relativity (X2C), in x2c-TZVPPall with diffuse s, p and d functions (on H, x2c-TZVPall with a diffuse s). Each electronic state is the lowest found in ωB97X-D3(BJ), and the other methods start from it. Open shells are unrestricted, and so is a singlet where that was found to lower it. The main method is ωB97M-V, whose VV10 term is added after convergence, and B2GP-PLYP is a double hybrid. Each species has the spin that is lowest in ωB97M-V, unless all three other functionals put another lower. PBE0, and r²SCAN more so, tend to spread a hole or an extra electron too widely, which makes such ions too stable. An anion counts only if it holds its electron, in ωB97M-V and at its own structure, since the energy of one that doesn't depends on the basis.", "CCSD(T)": "On BHandHLYP's determinant of the same state, in x2c-QZVPPall with diffuse s to f functions (on H, x2c-TZVPPall with diffuse s and p). The empty orbitals are cut to the natural ones with fillings over about 10⁻⁴, and MP2 adds the rest. The valence is correlated, with the outer core of groups 1 to 12 and the filled d shell of groups 13 and 14. It isn't extrapolated to a complete basis.", "shared_terms": "Every method's value includes the same spin–orbit shift, from two-component X2C with Boettger's screening, in a split-valence basis, with 30% exact and 70% non-collinear Slater exchange, whose spin part is scaled where a transition metal's spin would otherwise change. In tests that scaling itself lowered a state by up to 0.14 eV (2% of an ionisation energy), and which states had it isn't recorded. The shift can also miss much of a degenerate level's lowering, which matters most in small radicals of heavy metals. Adiabatic values and thresholds are for 0 K, with the same unscaled zero-point energies. Vertical ones have none. An affinity is positive where the anion lies below the neutral.", "neutrals_whose_search_was_refined_in_PBE0-D3(BJ)_in_dft": ["IrCl2", "IrCl"]}, "checks_against_measurements": ["On 24 measured vertical ionisation energies of transition metals' compounds (d⁰ and d¹⁰ halides and oxides, metallocenes and two carbonyls), ωB97M-V is off by a mean of 0.22 eV (2.3%), which passes the limit of 5% that was set beforehand, as do its trends. It had no case like this one, so this counts as unchecked.", "On 23 measured adiabatic ionisation energies of transition metals' compounds (small oxides, carbonyls, Cp compounds and three monofluorides), ωB97M-V is off by a mean of 0.22 eV (2.9%), which passes the limit of 5% that was set beforehand, as do its trends. It had no case like this one, so this counts as unchecked.", "On 36 measured adiabatic electron affinities of transition metals' compounds (mostly oxides and carbonyls, with only two halides), ωB97M-V is off by a mean of 0.20 eV (9.8%), which passes the limit of 12% that was set beforehand, as do its trends. It had no case like this one, so this counts as unchecked.", "On 14 measured vertical detachment energies (two thirds of them of metal halides' closed-shell anions), ωB97M-V is off by a mean of 0.13 eV (2.7%), but that is too few to judge. It gave no value for 1 more. Its mean signed error is -2.0%, and its largest is 0.22 eV. Its differences between related molecules are 17% off, and 5 of the 5 that are clearly not zero have the right sign. The other methods' mean errors are PBE0-D3(BJ) 11.1% on 14, r²SCAN-D4 15.0% on 14, B2GP-PLYP-D3(BJ) 5.4% on 14, CCSD(T) 1.2% on 14.", "On 16 measured thresholds of dissociative ionisation (of halomethanes, three hydrides and three carbonyls), ωB97M-V is off by a mean of 0.25 eV (2.1%), which passes the limit of 3% that was set beforehand, as do its trends. It had no case like this one, so this counts as unchecked.", "Vertical affinities and the other thresholds have no check of their own."], "check_of_the_search": "120 of these molecules, of up to 25 atoms, were drawn at random and calculated again from other starts, with twice the search. Of 63 main-group ones, 59 kept their ionisation energies and adiabatic affinity within 0.05 eV (about 0.5% of an ionisation energy), and in 1 a value changed by over 0.2 eV or only one search found the ion. Of 57 with a transition metal, 54 kept their ionisation energies and adiabatic affinity within 0.05 eV (about 0.5% of an ionisation energy), and in none a value changed by over 0.2 eV or only one search found the ion.", "check_in_a_second_code": "Psi4 1.11 repeated ωB97M-V's single points for 56 small molecules drawn at random, from its own first guess and with no search for the electronic state. Of 99 adiabatic ionisation energies and affinities, 88 agree within 0.02 eV (about 0.2% of an ionisation energy, or 1% of an affinity), and 9 differ by over 0.1 eV. In 8 of those Psi4's total energies are the higher, as they would be if it stopped in a higher state. The median difference is 0.3 meV. ", "doubts": ["Some of these results are doubtful; see the notes after them."], "ionisation": {"vertical_ionisation_energy": {"eV": {"ωB97M-V": 10.1, "PBE0-D3(BJ)": 9.8, "r²SCAN-D4": 9.73, "B2GP-PLYP-D3(BJ)": 9.91, "CCSD(T)": 10.0}, "agreement": "They agree on its sign, and span 0.37 eV (4% of ωB97M-V's).", "of_which_eV": {"spin–orbit": -0.01}}, "adiabatic_ionisation_energy": {"eV": {"ωB97M-V": 10.08, "PBE0-D3(BJ)": 9.77, "r²SCAN-D4": 9.72, "B2GP-PLYP-D3(BJ)": 9.89, "CCSD(T)": 9.98}, "agreement": "They agree on its sign, and span 0.36 eV (4% of ωB97M-V's).", "of_which_eV": {"zero-point": 0.0, "spin–orbit": -0.01}}, "the_ion's_relaxation_from_the_neutral's_structure_in_ωB97M-V_eV": -0.02, "the_orbital_that_is_emptied_in_ωB97M-V": {"percent_on": {"Ir 5d": 51, "Ir 6s": 42, "Cl 3p": 7}, "rms_radius_Å": 1.4, "without_that_electron_it_is_a": "quintet"}}, "attachment": {"vertical_electron_affinity": {"eV": {"ωB97M-V": 2.88, "PBE0-D3(BJ)": 2.83, "r²SCAN-D4": 2.78, "B2GP-PLYP-D3(BJ)": 2.94, "CCSD(T)": 2.95}, "agreement": "They agree on its sign, and span 0.17 eV (6% of ωB97M-V's).", "of_which_eV": {"spin–orbit": -0.08}}, "adiabatic_electron_affinity": {"eV": {"ωB97M-V": 3.04, "PBE0-D3(BJ)": 2.94, "r²SCAN-D4": 2.88, "B2GP-PLYP-D3(BJ)": 3.06, "CCSD(T)": 3.06}, "agreement": "They agree on its sign, and span 0.18 eV (6% of ωB97M-V's).", "of_which_eV": {"zero-point": 0.01, "spin–orbit": 0.0}}, "anion's_vertical_detachment_energy": {"eV": {"ωB97M-V": 3.14, "PBE0-D3(BJ)": 3.08, "r²SCAN-D4": 3.01, "B2GP-PLYP-D3(BJ)": 3.2, "CCSD(T)": 3.18}, "agreement": "They agree on its sign, and span 0.19 eV (6% of ωB97M-V's).", "of_which_eV": {"spin–orbit": -0.02}}, "the_ion's_relaxation_from_the_neutral's_structure_in_ωB97M-V_eV": -0.07, "the_extra_electron's_orbital_in_the_relaxed_anion_in_ωB97M-V": {"percent_on": {"Ir 5d": 94, "Cl 3p": 5}, "rms_radius_Å": 1.2, "without_that_electron_it_is_a": "quartet"}}, "breaking": {"a_threshold_is": "The least energy that an electron has to bring, for two parts at rest in their lowest forms. An ion can appear later than that, since no barrier or rate of breaking is calculated, and attachment happens only at the molecule's resonances, which aren't calculated either. A negative threshold means that the step gives out energy. To break a bond into neutrals or an ion pair, an electron usually has to excite the molecule first, which can take several eV more than the energy given. Only the breaks that are listed were calculated, and another, such as one within a ligand or the loss of H2 or HX, may need less.", "breaks": [{"parts": [{"species": "IrCl", "name": "iridium monochloride", "spins": {"IrCl": "triplet", "IrCl⁺": "quartet", "IrCl⁻": "quartet"}, "in_ωB97M-V_eV": {"adiabatic ionisation energy": 9.02, "adiabatic electron affinity": 1.75}}, {"species": "Cl", "name": "chlorine atom", "spins": {"Cl": "doublet", "Cl⁺": "triplet", "Cl⁻": "singlet"}, "in_ωB97M-V_eV": {"adiabatic ionisation energy": 12.99, "adiabatic electron affinity": 3.59}}], "thresholds": [{"bond dissociation energy at 0 K": "IrCl2 → IrCl + Cl", "eV": {"ωB97M-V": 3.92, "PBE0-D3(BJ)": 4.02, "r²SCAN-D4": 4.18, "B2GP-PLYP-D3(BJ)": 3.9, "CCSD(T)": 3.96}, "agreement": "They agree on its sign, and span 0.28 eV (7% of ωB97M-V's).", "of_which_eV": {"zero-point": -0.04, "spin–orbit": -0.24}}, {"dissociative ionisation": "e⁻ + IrCl2 → IrCl⁺ + Cl + 2 e⁻", "eV": {"ωB97M-V": 12.94, "PBE0-D3(BJ)": 12.98, "r²SCAN-D4": 13.23, "B2GP-PLYP-D3(BJ)": 13.0, "CCSD(T)": 12.99}, "agreement": "They agree on its sign, and span 0.29 eV (2% of ωB97M-V's).", "of_which_eV": {"zero-point": -0.03, "spin–orbit": -0.27}, "dissociation_energy_of_IrCl2⁺_into_these_in_ωB97M-V_eV": 2.87}, {"dissociative ionisation": "e⁻ + IrCl2 → IrCl + Cl⁺ + 2 e⁻", "eV": {"ωB97M-V": 16.9, "PBE0-D3(BJ)": 16.99, "r²SCAN-D4": 17.21, "B2GP-PLYP-D3(BJ)": 16.79, "CCSD(T)": 16.86}, "agreement": "They agree on its sign, and span 0.42 eV (2% of ωB97M-V's).", "of_which_eV": {"zero-point": -0.04, "spin–orbit": -0.22}, "dissociation_energy_of_IrCl2⁺_into_these_in_ωB97M-V_eV": 6.83}, {"dissociative attachment": "e⁻ + IrCl2 → IrCl⁻ + Cl", "eV": {"ωB97M-V": 2.16, "PBE0-D3(BJ)": 2.18, "r²SCAN-D4": 2.24, "B2GP-PLYP-D3(BJ)": 2.03, "CCSD(T)": 1.97}, "agreement": "They agree on its sign, and span 0.27 eV (13% of ωB97M-V's).", "of_which_eV": {"zero-point": -0.04, "spin–orbit": -0.08}, "dissociation_energy_of_IrCl2⁻_into_these_in_ωB97M-V_eV": 5.2}, {"dissociative attachment": "e⁻ + IrCl2 → IrCl + Cl⁻", "eV": {"ωB97M-V": 0.33, "PBE0-D3(BJ)": 0.5, "r²SCAN-D4": 0.61, "B2GP-PLYP-D3(BJ)": 0.4, "CCSD(T)": 0.44}, "agreement": "They agree on its sign, and span 0.28 eV (85% of ωB97M-V's).", "of_which_eV": {"zero-point": -0.04, "spin–orbit": -0.2}, "dissociation_energy_of_IrCl2⁻_into_these_in_ωB97M-V_eV": 3.37}, {"ion pair": "e⁻ + IrCl2 → IrCl⁺ + Cl⁻ + e⁻", "eV": {"ωB97M-V": 9.36, "PBE0-D3(BJ)": 9.46, "r²SCAN-D4": 9.66, "B2GP-PLYP-D3(BJ)": 9.49, "CCSD(T)": 9.47}, "agreement": "They agree on its sign, and span 0.30 eV (3% of ωB97M-V's).", "of_which_eV": {"zero-point": -0.03, "spin–orbit": -0.23}}]}], "notes": ["In ωB97M-V the lowest dissociative ionisation here is e⁻ + IrCl2 → IrCl⁺ + Cl + 2 e⁻, at 12.94 eV. It's the lowest in the other methods too.", "In ωB97M-V the lowest dissociative attachment here is e⁻ + IrCl2 → IrCl + Cl⁻, at 0.33 eV. It's the lowest in the other methods too."]}, "structures": [{"species": "IrCl2", "spin": "quartet", "⟨S²⟩_in_ωB97M-V": 3.76, "spins_relaxed": ["doublet", "quartet"], "in_ωB97X-D3(BJ)": {"parts": [{"part": "Ir", "count": 1, "Hirshfeld_charge_e": 0.27, "Hirshfeld_spin": 2.4}, {"part": "Cl", "count": 2, "distances_Å": {"Ir–Cl": 2.188}, "Hirshfeld_charge_e": -0.14, "Hirshfeld_spin": 0.3}], "angles_degrees": {"Cl–Ir–Cl": [180]}, "zero_point_energy_eV": 0.061, "harmonic_wavenumbers_cm⁻¹": "73 74 407 429", "atoms_Å": "Ir 0.000 0.000 0.000; Cl -1.828 0.479 1.103; Cl 1.828 -0.478 -1.103"}}, {"species": "IrCl2⁺", "spin": "quintet", "⟨S²⟩_in_ωB97M-V": 6.01, "spins_relaxed": ["singlet", "triplet", "quintet"], "electronic_energies_of_other_low_spins_over_this_one_eV": {"triplet": {"ωB97M-V": 0.19, "PBE0-D3(BJ)": 0.33, "r²SCAN-D4": 0.32, "B2GP-PLYP-D3(BJ)": 0.22}, "singlet": {"ωB97M-V": 0.41, "PBE0-D3(BJ)": 0.52, "r²SCAN-D4": 0.43, "B2GP-PLYP-D3(BJ)": 0.41, "note": "This is a mixture of spins (⟨S²⟩ is 0.94 in ωB97M-V), so the pure singlet's gap may differ much."}}, "starts_relaxed": {"by the learned potential": 52, "by DFT": 18}, "in_ωB97X-D3(BJ)": {"parts": [{"part": "Ir", "count": 1, "Hirshfeld_charge_e": 0.79, "Hirshfeld_spin": 3.0}, {"part": "Cl", "count": 2, "distances_Å": {"Ir–Cl": 2.158}, "Hirshfeld_charge_e": 0.1, "Hirshfeld_spin": 0.5}], "angles_degrees": {"Cl–Ir–Cl": [180]}, "zero_point_energy_eV": 0.062, "harmonic_wavenumbers_cm⁻¹": "26 27 457 486", "atoms_Å": "Ir 0.000 0.000 0.000; Cl -1.807 0.460 1.086; Cl 1.804 -0.455 -1.093"}}, {"species": "IrCl2⁻", "spin": "triplet", "⟨S²⟩_in_ωB97M-V": 2.01, "spins_relaxed": ["singlet", "triplet"], "electronic_energies_of_other_low_spins_over_this_one_eV": {"singlet": {"ωB97M-V": 0.4, "PBE0-D3(BJ)": 0.39, "r²SCAN-D4": 0.42, "B2GP-PLYP-D3(BJ)": 0.43, "note": "This is a mixture of spins (⟨S²⟩ is 1.00 in ωB97M-V), so the pure singlet's gap may differ much. It's probably about twice as large."}}, "starts_relaxed": {"by the learned potential": 36, "by DFT": 12}, "in_ωB97X-D3(BJ)": {"parts": [{"part": "Ir", "count": 1, "Hirshfeld_charge_e": -0.23, "Hirshfeld_spin": 1.76}, {"part": "Cl", "count": 2, "distances_Å": {"Ir–Cl": 2.269}, "Hirshfeld_charge_e": -0.39, "Hirshfeld_spin": 0.12}], "angles_degrees": {"Cl–Ir–Cl": [180]}, "zero_point_energy_eV": 0.053, "harmonic_wavenumbers_cm⁻¹": "92 92 325 346", "atoms_Å": "Ir 0.000 0.000 0.000; Cl -1.894 0.480 1.153; Cl 1.892 -0.478 -1.158"}}], "notes_on_the_results": {"doubts": ["The doublet of IrCl⁻ lies too close to its quartet to be sure of its spin."]}, "run_times": ["ωB97X-D3(BJ) relaxations of a neutral species, with its vibrations, and its single points in four functionals and with spin–orbit coupling, and its ions at that structure, its Hartree–Fock orbitals and its dipole in small fields, in PySCF, 3 runs (1 to 3 atoms): 20 to 523 s each on 4 vCPUs (AMD EPYC, Intel Xeon).", "CCSD(T) in a quadruple-zeta basis, in PySCF, 9 runs (2 to 3 atoms): 127 to 863 s each on 8 vCPUs (AMD EPYC, Intel Xeon).", "search over the ions' shapes, conformers and spins, with the learned potential OrbMol-v2 (3 atoms): 23 s on 4 vCPUs (AMD EPYC).", "ωB97X-D3(BJ) relaxations of a cation, with its vibrations, and its single points in four functionals and with spin–orbit coupling, in PySCF, 3 runs (1 to 3 atoms): 14 to 755 s each on 4 vCPUs (AMD EPYC).", "ωB97X-D3(BJ) relaxations of an anion, with its vibrations, and its single points in four functionals and with spin–orbit coupling, in PySCF, 3 runs (1 to 3 atoms): 13 to 676 s each on 4 vCPUs (AMD EPYC).", "CCSD(T) in a quadruple-zeta basis, in PySCF, 3 runs (1 atoms): 6 to 10 s each on 4 vCPUs (AMD EPYC)."]}